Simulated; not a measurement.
{"formula": "Zn3Al2S6", "space_group": "R3", "property": "orbital make-up of the electronic states", "method": {"name": "r²SCAN, with Löwdin's projections of the states", "program": "our DFT code", "known_error": "In our tests on 61 crystals, our DFT code and VASP agreed within 0.05 eV on a centre and 1 point on a share nine times in ten, but another choice of orbitals often changes a share by 10 to 60% of itself, and typically moves a centre by 0.1 eV, or by 0.3 for an early metal's d and 0.7 for a metal's p."}, "notes": ["Our DFT code projects the states on free atoms' orbitals, made orthogonal by Löwdin's method, and our own script averages over energy, so counts and shares are approximate.", "A shell's centre is the mean energy of the middle 80% of its filled states, over all its element's atoms, and its marks are the means around their 10% and 90% points. Its count includes its share of the bonds, so a formally empty shell has one too.", "In our tests against measurement (in arXiv:1505.05245 and arXiv:2007.11150), r²SCAN put the d states of Zn and Cd 1.6 to 3.2 eV too high.", "Energies are from the valence-band top, and states are counted down to −17 eV. A shell may have gaps between its marks, so its centre is a mean and needn't be a level. Weight in a distant band can pull a mark far out, and the centre too.", "The shares of the highest filled and the lowest empty state are means over any states that are degenerate with them. Those within 0.3 eV can differ, since a flatter band nearby can outweigh that state.", "The remaining notes are on the crystal's structure and ground state.", "The gap in r²SCAN is typically 20 to 30% too narrow, by our tests."], "caution": "Some of these results are doubtful; see the notes after them.", "structure": {"cell": {"a": 6.558, "c": 18.353}, "sites": [["Zn", "9b", 0.005, 0.3172, 0], ["Al", "3a", 0, 0, 0.1653], ["Al", "3a", 0, 0, 0.5019], ["S", "3a", 0, 0, 0.2898], ["S", "3a", 0, 0, 0.6268], ["S", "3a", 0, 0, 0.9505], ["S", "9b", 0.0148, 0.3352, 0.1276]], "relaxed_in": "r²SCAN", "starting_structure": "a calculated one from the Materials Project"}, "values": {"filled_shells": {"Zn 3d": {"electrons_per_atom": 10.0, "centre_eV": -6.14, "lower_mark_eV": -6.4, "upper_mark_eV": -5.2}, "Al 3p": {"electrons_per_atom": 1.6, "centre_eV": null, "lower_mark_eV": null, "upper_mark_eV": -2.1}, "S 3p": {"electrons_per_atom": 5.0, "centre_eV": -2.6, "lower_mark_eV": -5.5, "upper_mark_eV": -0.7}}, "shares_within_0.3_eV_of_the_valence_band_top_percent": {"S 3p": 92, "Zn 3d": 4, "Al 3p": 1, "the rest": 4}, "shares_within_0.3_eV_of_the_conduction_band_bottom_percent": {"S 3p": 8, "Al 3p": 5, "the rest": 87}, "shares_of_the_highest_filled_state_percent": {"S 3p": 91, "Zn 3d": 4, "Al 3p": 1, "the rest": 4}, "shares_of_the_lowest_empty_state_percent": {"S 3p": 5, "Al 3p": 4, "the rest": 91}}, "ground_state": {"method": "r²SCAN", "program": "our DFT code", "energy_above_hull_meV_per_atom": 25, "magnetic_order": "none"}, "notes_on_the_results": {"notes": ["Part of Al 3p lies far down, among the s bands, which pull its lower mark down to −12.9 eV, and can pull its centre too, which comes out at −6.78 eV, so neither is given as a value.", "The rest of the states lies in shells that aren't named, such as most elements' outer s, or in no orbital, as between the atoms. At the conduction-band bottom it is so large that the named shells are a poor description. Most metals' empty p shells aren't projected on, so their neighbours' counts and shares take in part of that weight."]}, "run_times": {"this_property": ["Our DFT code, r²SCAN single point with density of states (11 atoms, 5×5×5 k-mesh, 10×10×10 k-mesh for the density of states): 22 s on 16 vCPUs (AMD EPYC)."]}}